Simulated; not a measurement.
{"formula": "Rb2UF6", "space_group": "Immm", "property": "effective masses", "method": {"name": "r²SCAN+U without spin–orbit coupling or phonons, as the bare bands' conductivity masses, averaged over each edge's carriers at 300 K", "program": "The DFT code and BoltzTraP2 26.3.1"}, "notes": ["A carrier's mass is the harmonic mean over directions.", "The distance to the next band is the least at one k-point, among the states within 0.1 eV of the edge.", "A density-of-states mass is that of one band with both spins which would hold as many carriers.", "The moments are held in their order, which a real crystal may have lost at 300 K. Another order, even of nearly the same energy, can halve or double a heavy mass.", "Values are capped at 50 mₑ. A heavier mass is only rough, and the interpolation's noise can make it far too light.", "These masses can depend strongly on the U, and with the same U two codes differed by a quarter in one of our tests. Real carriers in such a crystal may hop as small polarons, which are left out.", "In reality an actinide's 5f bands are much changed by spin–orbit coupling and by correlation, which are left out, so the figures for any edge that is made of them are only a rough guide.", "Coordinates of k are in the reciprocal axes of the conventional cell.", "The remaining notes are on the crystal's structure and ground state.", "The ground state's moments on uranium are the spins alone, without the orbital moments that spin–orbit coupling brings. The real moments on uranium, and their order, may be quite different, or they may vanish.", "In our tests on UO₂, CeO₂ and CeF₃, the gap in r²SCAN+U was about 1 to 3 eV too narrow (against the measured gaps in Chen and Kaltsoyannis, J. Phys. Chem. C 126, 11426, 2022; Lukens et al., Chemical Science, 2023; and Itoh et al., Journal of Luminescence, 2009).", "With spin–orbit coupling a gap in r²SCAN+U is usually too narrow, so it needn't be nearer the real one than the gap without.", "r²SCAN+U can choose the wrong magnetic order, or give one to a crystal that really has none."], "caution": "Some of these results are doubtful; see the notes after them.", "values": {"electron_mass_mₑ": 39, "electron_masses_by_direction_mₑ": {"along a": 14, "along b": "over 50", "along c": "over 50"}, "electron_density_of_states_mass_mₑ": 14, "effective_density_of_conduction_states_at_300_K_per_cm3": 1.3e+21, "conduction_bottom_at": "zone-boundary point k = (0, 0, 1)", "distance_to_the_next_conduction_band_of_its_spin_eV": 0.01, "distance_to_the_conduction_bottom_of_the_other_spin_eV": 0.94, "hole_mass_mₑ": 21, "hole_masses_by_direction_mₑ": {"along a": 7.3, "along b": "over 50", "along c": "over 50"}, "hole_density_of_states_mass_mₑ": 12, "effective_density_of_valence_states_at_300_K_per_cm3": 1e+21, "valence_top_at": "zone-boundary point k = (0, 0.5, 0.5)", "distance_to_the_next_valence_band_of_its_spin_eV": 0.21, "distance_to_the_valence_top_of_the_other_spin_eV": "over 3"}, "structure": {"cell": {"a": 4.162, "b": 6.451, "c": 12.702}, "sites": [["Rb", "4i", 0, 0, 0.3342], ["U", "2a", 0, 0, 0], ["F", "4h", 0, 0.3092, 0.5], ["F", "8l", 0, 0.2152, 0.1355]], "relaxed_in": "r²SCAN+U (U = 1 eV on uranium)", "starting_structure": "a guess, made by putting other elements into another crystal's structure, and relaxing or resizing it with learned potentials"}, "ground_state": {"method": "r²SCAN+U", "program": "dft", "energy_above_hull_meV_per_atom": 0, "magnetic_order": "ferromagnetic", "kind_of_order_is_decided_in_this_method": false}, "notes_on_the_results": {"notes": ["Electrons, whose edge lies at the zone-boundary point k = (0, 0, 1): 13.7 mₑ along a, 440 along b and 480 along c, with a harmonic mean of 38.7. Their density-of-states mass, that of one band with both spins which would hold as many carriers as all their valleys do, is 14.0 mₑ. At the edge's own wavevector, the next band of its spin lies 0.08 eV higher. Among the states within 0.1 eV of the edge, that vertical distance falls to about 0.01 eV. The other spin's edge lies about 0.94 eV higher.", "Holes, whose edge lies at the zone-boundary point k = (0, 0.5, 0.5): 7.34 mₑ along a, 160 along b and 680 along c, with a harmonic mean of 20.8. Their density-of-states mass, that of one band with both spins which would hold as many carriers as all their valleys do, is 12.0 mₑ. At the edge's own wavevector, the next band of its spin lies 0.24 eV lower. Among the states within 0.1 eV of the edge, that vertical distance falls to about 0.21 eV. The other spin's edge lies about 3.40 eV lower.", "The gap of these bands, 1.98 eV, is well under HSE06's, 3.52, so their edges may be other states than the real ones, or have other shapes.", "The remaining notes are on the crystal's structure and ground state.", "The magnetic order is undecided, since the lowest states are too close to rank with confidence."], "on_the_method": {"known_error": "We have no test on magnets or on bands as narrow as its electrons' and holes', whose masses depend strongly on the functional and the U, and whose real carriers often hop as small polarons."}}, "run_times": {"this_property": ["r²SCAN+U single point with band energies, 4 runs (9 atoms, 240 k-points, spin-polarised): from 8 s (bands at 65 k-points) to 57 s (bands at 320 k-points) on 16 vCPUs, summing to 2.4 min.", "r²SCAN+U single point with band energies (9 atoms, 240 k-points, bands at 1 k-point, spin-polarised): 60 s on 4 vCPUs (Intel Xeon).", "BoltzTraP2, band interpolation and Boltzmann transport (9 atoms, 4 bands, 65 irreducible k-points): 5 s on 4 vCPUs (AMD EPYC).", "Together these used 42 vCPU-minutes."]}}